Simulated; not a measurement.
{"formula": "Sr5Co2N4", "space_group": "P4/ncc", "property": "band gap and magnetic moments under pressure", "method": {"name": "r²SCAN, from cells of slightly less and more volume with the shape and atoms relaxed, at 0 K", "program": "dft", "known_error": "In our tests of r²SCAN on nine mostly stiff crystals without moments, the gap's dE/d ln V was on average 1.0 eV from the measured one and its dE/dP 7 meV per GPa, though a soft crystal's error per GPa can be many times that, and those tests say nothing of a magnet's slopes."}, "notes": ["The remaining notes are on the crystal's structure and ground state.", "r²SCAN can choose the wrong magnetic order, or give one to a crystal that really has none."], "caution": "Some of these results are doubtful; see the notes after them.", "values": {"gap_slope_with_pressure_meV_per_GPa": 11.0, "gap_slope_with_log_volume_eV": -0.64, "least_direct_gap_slope_with_log_volume_eV": -0.66, "log_moment_slope_with_log_volume": 0.21, "hydrostatic_bulk_modulus_GPa": 57.9}, "structure": {"origin_choice": 2, "cell": {"a": 8.659, "c": 12.354}, "sites": [["Sr", "4c", 0.25, 0.25, 0.1542], ["Sr", "16g", 0.0765, 0.6324, 0.0987], ["Co", "8f", 0.0908, 0.9092, 0.25], ["N", "16g", 0.0479, 0.6415, 0.8873]], "relaxed_in": "r²SCAN", "starting_structure": "a measured one from the Crystallography Open Database"}, "ground_state": {"method": "r²SCAN", "program": "dft", "energy_above_hull_meV_per_atom": 0, "band_gap_eV": 0.53, "magnetic_order": "antiferromagnetic"}, "notes_on_the_results": {"notes": ["With 2% less and more volume (steps of 0.02 in ln V), and the shape and atoms relaxed, in the same magnetic order, the pressure changes by +1.21 and −1.11 GPa, which is a bulk modulus of 57.9 GPa. Each 1% of volume changes a by 0.36% and c by 0.27%.", "The r²SCAN gap changes by +12 meV when squeezed and by −13 meV when stretched, so dE/d ln V is −0.64 eV and dE/dP is 11.0 meV per GPa.", "The least direct gap changes by +13 meV when squeezed and by −14 meV when stretched, so its dE/d ln V is −0.66 eV and its dE/dP is 11.4 meV per GPa.", "The integral of the spin density's size, which is 0.47 μB per atom, changes by −0.44% when squeezed and by +0.42% when stretched, so d ln m/d ln V is 0.21.", "A slope of under 1 eV in the volume is within the method's error, so even its sign is unsure.", "The remaining notes are on the crystal's structure and ground state.", "Without a U, the gap in r²SCAN of a compound with moments on an open d shell can be several times too narrow."]}, "run_times": {"this_property": ["r²SCAN relaxation in a fixed cell, 5 runs (44 atoms, 75 k-points, spin-polarised): from 93 s (1 step) to 4.5 min (5 steps) on 16 vCPUs (AMD EPYC), summing to 15 min.", "r²SCAN single point with band energies, 3 runs (44 atoms, 75 k-points, bands at 22 k-points, spin-polarised): 1.7 to 2.0 min each on 16 vCPUs (AMD EPYC), summing to 5.6 min.", "Together these used 5.4 vCPU-hours."]}}